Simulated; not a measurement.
{"material": "amorphous SiO₂/largely crystalline HfO₂ with an oxide layer of 75% Sc and 25% In", "family": "dipole layers between amorphous silica and largely crystalline hafnia", "design": {"dopant": "Sc", "codopant": "In", "share": 25}, "added_cations_1e14_per_cm2": {"In": 1.81, "Sc": 5.44}, "method": "Learned potentials made this structure. NEP89 quenched the two films, and PET-MAD relaxed them, and then, with every mass set to 25 u, melted the middle of the stack at 5000 K, held it at 3200 K for 4.5 ps, cooled it to 1400 K in 9 ps and then to 100 K, and relaxed it. r²SCAN at 500 eV (PAW, Γ point, dipole correction) then relaxed it for up to 12 steps, towards 0.12 eV/Å. Atoms tagged 0 stayed where the potentials put them, and those tagged 2 moved as one body. The undoped stacks' and crystalline oxides' values were calculated beforehand in the DFT code, with the same PAW files. A threshold shift is the vacuum step of a blank, which is the same stack with a layer of HfO₂, less this stack's.", "check_against_measurements": "This method missed its check: for six elements, differences between mean shifts were 0.32 V off, where 0.25 was allowed and predicting no change gives 0.44. That supports a large change's direction, and not its size. The other quantities are unchecked. No measured shift was compared for In. Measured with Sc alone, in other stacks: −0.05 V for a whole film of its oxide, with fixed charge taken out (Adachi et al., ECS Transactions 11(4), 157, 2007).", "limits": "There is no silicon channel, gate metal or fixed charge, and the layer was put at the interface by hand. The potentials have no explicit long-range electrostatics. PET-MAD's energies favour large dipoles more than r²SCAN's do, so it probably exaggerates differences between layers. The slab's free faces can set its gap. The melt's height is fixed by an assumed volume for each oxide, which the added thickness mostly repeats.", "note": "This is one small glass. Its step scatters from glass to glass by 0.6 to 1.2 V, depending on the layer, so only the mean of many is a prediction. A state's shares are as the DFT code divides it among the atoms, and another division would give other shares.", "zero_of_the_shifts": "The blank only adds HfO₂ to HfO₂, which should shift nothing, yet its vacuum step lies 0.26 ± 0.05 V from that of the stack with no layer, for an unknown cause. So the zero of these shifts is unsure by about that much, and those from the blank were mostly more negative than the measured ones. This layer's mean shift is negative from the blank and positive from the stack with no layer, so the calculation doesn't show which way it moves a threshold.", "threshold_shift_of_all_cells_V": {"mean": -0.006, "standard_error": 0.071, "cells": 124, "mean_from_the_stack_with_no_layer": 0.261}, "left_out_of_the_mean_because": "the gap was under 0.2 eV", "r2SCAN": {"vacuum_step_hafnia_less_silica_eV": -0.505, "slab_gap_eV": 0.011, "highest_filled_state_shares": {"O": 0.92, "Si": 0.01, "Hf": 0.02, "Sc": 0.01, "In": 0.03}, "lowest_empty_state_shares": {"O": 0.53, "Si": 0.02, "Hf": 0.0, "Sc": 0.0, "In": 0.44}, "threshold_shift_V": -0.64, "largest_force_left_eV_per_angstrom": 0.11, "dopants": {"In": {"effective_coordination_number": 4.1, "oxygen_bond_angstrom": 2.23, "share_of_its_oxygens_on_Si": 0.5, "share_of_its_oxygens_on_Hf": 0.5}, "Sc": {"effective_coordination_number": 4.53, "oxygen_bond_angstrom": 2.063, "share_of_its_oxygens_on_Si": 0.46, "share_of_its_oxygens_on_Hf": 0.67}}, "Si_O_Si_bridges": 39, "oxygens_on_one_Si": 18, "O_O_bonds": 0}, "structure_from_the_learned_potentials": {"cell_angstrom": [10.5, 10.5, 29.0], "elements": "O O O O O O O O O Si O O Si Si O Si Si Si O O O O O O O Si O O O O O Si O O O O O O O O O O Si Si Si O Si O O O Si O O O Si Si O O Si Si Si O Si O Si Si O O Si O Si Si O Hf O O Hf Hf Hf O O Hf Hf O O O O Hf O O O O Hf Hf Hf Hf Hf O O O O Hf Hf O O O Hf O Hf O O O Hf Hf O O Hf O O Hf O Hf O O O Hf Hf O O O O O O Hf O O O O O O O O O O Sc Sc O O O Sc O Sc O O O O O Sc O In Sc O O In", "tags": "01101110110101000101001000100111001000011100110111111101000100000100111121112212122111121122111111222112222212221121222222121221111122122212111111111111111111111111", "positions_angstrom": [[2.528, 2.356, 7.934], [2.983, 7.985, 11.102], [9.796, 0.03, 10.947], [9.384, 2.866, 5.662], [7.337, 3.208, 16.961], [0.208, 1.525, 12.99], [1.028, 4.269, 14.147], [5.701, 1.542, 8.32], [4.143, 2.246, 10.332], [3.05, 6.389, 10.772], [9.777, 0.232, 5.931], [1.506, 5.973, 10.437], [1.121, 2.605, 8.708], [9.713, 0.36, 12.548], [4.651, 5.591, 5.392], [5.046, 5.304, 8.546], [5.757, 1.38, 6.707], [9.276, 9.36, 9.961], [10.267, 6.33, 7.747], [7.662, 1.383, 15.214], [6.161, 8.542, 8.049], [0.676, 4.146, 8.552], [4.28, 6.162, 9.722], [8.3, 8.687, 6.38], [2.06, 7.514, 8.532], [2.782, 2.344, 6.316], [4.301, 9.428, 12.799], [6.246, 7.569, 5.606], [6.214, 5.723, 7.514], [7.664, 9.355, 10.094], [10.028, 7.972, 10.346], [0.008, 6.487, 10.846], [2.756, 3.814, 5.628], [6.211, 10.37, 6.232], [6.804, 2.19, 10.681], [10.495, 1.789, 7.867], [9.468, 9.701, 8.386], [2.093, 6.323, 6.223], [4.251, 1.66, 6.094], [4.974, 9.431, 10.188], [1.453, 2.193, 10.224], [8.081, 7.293, 12.636], [6.706, 8.83, 6.552], [8.045, 3.649, 6.248], [3.771, 9.362, 11.303], [1.698, 9.529, 17.398], [3.29, 5.213, 6.21], [3.62, 3.022, 15.715], [8.058, 0.611, 12.866], [6.349, 7.278, 10.694], [4.208, 9.881, 14.35], [5.703, 4.021, 9.236], [3.336, 5.627, 12.206], [0.118, 6.504, 12.475], [1.117, 7.121, 7.261], [7.252, 0.15, 14.255], [1.428, 1.684, 5.667], [7.371, 4.934, 5.42], [9.78, 4.975, 8.513], [2.798, 1.745, 11.064], [6.162, 5.963, 5.909], [6.855, 2.518, 6.271], [9.676, 9.382, 6.815], [8.59, 4.231, 7.688], [10.389, 1.69, 6.235], [6.302, 8.6, 9.736], [3.717, 4.89, 7.74], [0.492, 8.458, 6.57], [6.689, 6.639, 12.197], [9.478, 5.436, 10.058], [5.611, 2.465, 9.674], [9.896, 4.353, 14.252], [3.521, 9.077, 23.608], [1.805, 6.022, 19.218], [9.839, 8.458, 15.917], [3.115, 7.672, 19.328], [1.772, 2.676, 23.178], [1.772, 7.926, 23.176], [9.088, 1.89, 16.599], [7.024, 6.636, 23.544], [0.444, 7.568, 19.405], [3.521, 5.262, 22.078], [5.272, 7.925, 23.176], [5.256, 0.953, 17.406], [6.531, 5.003, 12.092], [7.651, 9.178, 14.733], [4.758, 5.825, 17.46], [0.025, 0.012, 22.077], [0.066, 5.004, 19.965], [2.754, 0.102, 14.644], [0.02, 3.827, 23.602], [5.27, 9.392, 21.788], [1.79, 9.171, 19.297], [5.217, 10.4, 18.973], [3.228, 4.644, 16.829], [9.562, 7.715, 13.918], [1.046, 9.567, 15.566], [5.572, 8.513, 18.595], [0.023, 6.638, 23.544], [3.523, 1.387, 23.55], [1.772, 4.141, 21.786], [8.962, 6.72, 19.428], [5.289, 6.853, 15.499], [8.774, 9.396, 21.784], [1.774, 1.414, 21.596], [8.775, 6.667, 21.59], [8.772, 2.674, 23.171], [0.023, 9.079, 23.602], [8.831, 0.128, 19.281], [7.019, 3.825, 23.597], [5.268, 1.413, 21.59], [7.023, 1.386, 23.541], [7.916, 5.018, 16.287], [5.098, 6.697, 19.337], [5.272, 6.664, 21.593], [0.183, 10.353, 19.987], [5.27, 2.675, 23.171], [8.771, 4.144, 21.783], [8.777, 1.416, 21.588], [0.021, 5.261, 22.076], [1.774, 6.663, 21.593], [7.022, 0.009, 22.075], [8.953, 5.72, 17.797], [3.522, 3.828, 23.604], [1.272, 7.78, 14.451], [7.021, 5.261, 22.076], [3.522, 0.01, 22.082], [10.173, 9.561, 13.398], [8.552, 8.585, 18.841], [3.623, 5.337, 19.98], [2.053, 3.744, 18.443], [3.408, 10.396, 19.884], [1.775, 9.39, 21.784], [8.773, 7.928, 23.172], [6.967, 0.211, 19.969], [3.522, 6.636, 23.548], [0.022, 1.386, 23.548], [5.269, 4.142, 21.782], [0.252, 0.982, 15.722], [7.022, 9.077, 23.601], [9.546, 3.643, 15.7], [9.261, 5.808, 14.761], [4.402, 8.648, 15.362], [6.987, 5.996, 19.843], [7.317, 3.061, 12.37], [0.72, 3.027, 19.547], [5.582, 0.325, 14.421], [2.78, 0.094, 10.966], [8.332, 0.142, 17.382], [8.11, 8.698, 16.761], [2.816, 2.274, 12.573], [1.71, 2.054, 14.158], [9.027, 3.754, 13.075], [5.819, 2.897, 13.636], [1.869, 6.002, 17.26], [9.732, 2.006, 18.59], [7.075, 7.014, 16.389], [4.964, 4.674, 13.473], [5.597, 6.873, 13.425], [5.668, 2.289, 15.8], [1.958, 6.092, 13.716], [3.561, 5.68, 14.981], [6.141, 4.958, 15.179], [2.963, 9.422, 8.123]]}, "structure_after_r2SCAN": {"cell_angstrom": [10.5, 10.5, 29.0], "elements": "O O O O O O O O O Si O O Si Si O Si Si Si O O O O O O O Si O O O O O Si O O O O O O O O O O Si Si Si O Si O O O Si O O O Si Si O O Si Si Si O Si O Si Si O O Si O Si Si O Hf O O Hf Hf Hf O O Hf Hf O O O O Hf O O O O Hf Hf Hf Hf Hf O O O O Hf Hf O O O Hf O Hf O O O Hf Hf O O Hf O O Hf O Hf O O O Hf Hf O O O O O O Hf O O O O O O O O O O Sc Sc O O O Sc O Sc O O O O O Sc O In Sc O O In", "tags": "01101110110101000101001000100111001000011100110111111101000100000100111121112212122111121122111111222112222212221121222222121221111122122212111111111111111111111111", "positions_angstrom": [[2.528, 2.356, 7.934], [2.958, 8.01, 11.005], [9.876, 0.057, 10.869], [9.384, 2.866, 5.662], [7.442, 3.21, 16.842], [0.31, 1.555, 12.929], [1.101, 4.246, 14.027], [5.701, 1.542, 8.32], [4.137, 2.207, 10.266], [3.046, 6.382, 10.727], [9.777, 0.232, 5.931], [1.51, 6.002, 10.328], [1.121, 2.605, 8.708], [9.814, 0.401, 12.475], [4.651, 5.591, 5.392], [5.046, 5.304, 8.546], [5.757, 1.38, 6.707], [9.278, 9.373, 9.955], [10.267, 6.33, 7.747], [7.734, 1.408, 15.059], [6.161, 8.542, 8.049], [0.676, 4.146, 8.552], [4.273, 6.21, 9.675], [8.3, 8.687, 6.38], [2.06, 7.514, 8.532], [2.782, 2.344, 6.316], [4.333, 9.378, 12.776], [6.246, 7.569, 5.606], [6.214, 5.723, 7.514], [7.665, 9.368, 10.112], [10.056, 7.987, 10.289], [0.012, 6.497, 10.806], [2.756, 3.814, 5.628], [6.211, 10.37, 6.232], [6.814, 2.163, 10.643], [10.495, 1.789, 7.867], [9.468, 9.701, 8.386], [2.093, 6.323, 6.223], [4.251, 1.66, 6.094], [4.949, 9.415, 10.121], [1.461, 2.166, 10.216], [8.114, 7.258, 12.52], [6.706, 8.83, 6.552], [8.045, 3.649, 6.248], [3.815, 9.329, 11.312], [1.763, 9.485, 17.217], [3.29, 5.213, 6.21], [3.542, 2.963, 15.456], [8.155, 0.657, 12.734], [6.341, 7.266, 10.634], [4.301, 9.893, 14.326], [5.684, 4.025, 9.248], [3.329, 5.624, 12.13], [0.18, 6.532, 12.411], [1.117, 7.121, 7.261], [7.331, 0.178, 14.106], [1.428, 1.684, 5.667], [7.371, 4.934, 5.42], [9.78, 4.975, 8.513], [2.813, 1.739, 11.034], [6.162, 5.963, 5.909], [6.855, 2.518, 6.271], [9.676, 9.382, 6.815], [8.59, 4.231, 7.688], [10.389, 1.69, 6.235], [6.326, 8.593, 9.707], [3.717, 4.89, 7.74], [0.492, 8.458, 6.57], [6.714, 6.604, 12.123], [9.471, 5.448, 10.046], [5.618, 2.465, 9.658], [9.971, 4.348, 14.049], [3.547, 8.959, 23.348], [1.808, 5.947, 18.998], [9.868, 8.483, 15.794], [3.143, 7.588, 19.103], [1.798, 2.559, 22.918], [1.799, 7.808, 22.915], [9.167, 1.897, 16.466], [7.05, 6.518, 23.284], [0.471, 7.491, 19.182], [3.548, 5.144, 21.817], [5.299, 7.807, 22.916], [5.271, 0.973, 17.181], [6.547, 4.976, 11.991], [7.743, 9.195, 14.534], [4.804, 5.781, 17.262], [0.052, -0.106, 21.817], [0.135, 4.876, 19.722], [2.851, 0.099, 14.587], [0.046, 3.709, 23.341], [5.297, 9.274, 21.528], [1.819, 9.1, 19.106], [5.239, 10.367, 18.732], [3.271, 4.54, 16.686], [9.558, 7.747, 13.829], [1.082, 9.571, 15.415], [5.59, 8.475, 18.3], [0.049, 6.52, 23.284], [3.55, 1.269, 23.29], [1.799, 4.023, 21.526], [8.984, 6.706, 19.203], [5.31, 6.82, 15.41], [8.801, 9.278, 21.524], [1.801, 1.296, 21.336], [8.802, 6.549, 21.33], [8.798, 2.557, 22.91], [0.049, 8.961, 23.342], [8.864, 0.125, 19.093], [7.046, 3.707, 23.337], [5.295, 1.295, 21.33], [7.05, 1.268, 23.281], [8.007, 5.008, 16.102], [5.13, 6.666, 19.113], [5.298, 6.546, 21.332], [0.217, 10.274, 19.739], [5.297, 2.558, 22.911], [8.798, 4.026, 21.523], [8.804, 1.298, 21.328], [0.048, 5.143, 21.816], [1.801, 6.545, 21.332], [7.049, -0.109, 21.815], [9.049, 5.694, 17.582], [3.549, 3.71, 23.343], [1.352, 7.816, 14.355], [7.048, 5.143, 21.815], [3.549, -0.108, 21.821], [10.254, 9.572, 13.288], [8.571, 8.559, 18.626], [3.646, 5.256, 19.709], [2.145, 3.61, 18.238], [3.441, 10.313, 19.645], [1.801, 9.272, 21.524], [8.8, 7.81, 22.912], [6.978, 0.12, 19.72], [3.548, 6.518, 23.287], [0.049, 1.268, 23.287], [5.296, 4.024, 21.521], [0.366, 1.04, 15.583], [7.049, 8.959, 23.341], [9.541, 3.598, 15.442], [9.372, 5.805, 14.6], [4.524, 8.657, 15.319], [7.016, 5.963, 19.565], [7.394, 3.07, 12.28], [0.846, 2.907, 19.417], [5.666, 0.327, 14.267], [2.795, 0.044, 10.856], [8.389, 0.151, 17.187], [8.114, 8.708, 16.609], [2.921, 2.203, 12.54], [1.856, 2.076, 14.206], [9.137, 3.817, 12.814], [5.843, 2.873, 13.514], [1.899, 5.875, 17.022], [9.82, 1.979, 18.43], [7.163, 6.982, 16.119], [4.948, 4.654, 13.364], [5.617, 6.838, 13.333], [5.759, 2.337, 15.655], [1.982, 6.1, 13.696], [3.623, 5.639, 14.837], [6.151, 4.851, 15.067], [2.739, 9.457, 8.691]]}, "run_times": ["melt and quench of 2 cells with the learned potential PET-MAD, 64 runs (164 atoms): 2,433 to 5,319 s each on 4 vCPUs (AMD EPYC, Intel Xeon).", "r²SCAN relaxation, 126 runs (164 atoms): 102 to 1,076 s each on 16 vCPUs (AMD EPYC, Intel Xeon).", "HSE06 single point, 4 runs (164 atoms): 652 to 1,494 s each on 16 vCPUs (AMD EPYC, Intel Xeon)."]}